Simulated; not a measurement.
{"formula": "Bi2O3(SeO4)", "space_group": "P1", "property": "magnetic ground state among collinear orders", "method": {"name": "r²SCAN", "program": "dft", "known_error": "On insulators without a U in our tests, it told rightly whether a magnet has a net moment or is an antiferromagnet in 124 of 135, missed measured ordered moments by 0.4 μB on average, and gave an order to 9 of 22 that really have none. Its competing phases and elements may have used any of our builds. Put on one zero, their energies agreed within 0.13 meV per atom in nine of ten, but about one magnetic run in fifty ended in another state."}, "notes": ["The moments are spins alone, and a site's is that within a sphere whose radius is about 0.4 of its atom's shortest bond.", "A label such as O21 counts that element's sites, in the structure's order.", "The values with spin–orbit coupling rest on a further run, with no atom moved and the spins started along c. All the others leave it out.", "Where the moments lie on non-metals, the gap in r²SCAN can be far narrower than a hybrid functional's."], "caution": "Some of these results are doubtful; see the notes after them.", "values": {"magnetic_order": "ferrimagnetic", "kind_of_order_is_decided_in_this_method": false, "net_moment_μB_per_formula_unit": 0.5, "magnetisation_T": 0.04, "site_moments_μB": {"O21": 0.04, "O25": -0.37, "O12": 0.07, "O7": 0.38, "O11": 0.56, "O8": 0.62, "O22": -0.57, "O26": 0.64, "O1": 0.23, "O4": 0.24}, "with_spin_orbit": {"sizes_of_spin_moments_μB": {"O": {"from": 0.0, "to": 0.64}}, "net_spin_moment_μB_per_formula_unit": 0.5}, "without_it_on_the_same_k_points": {"sizes_of_spin_moments_μB": {"O": {"from": 0.0, "to": 0.64}}, "net_spin_moment_μB_per_formula_unit": 0.5}}, "structure": {"cell": {"a": 5.902, "b": 8.002, "c": 12.654, "alpha": 89.99, "beta": 90, "gamma": 77.17}, "sites": [["Bi", "1a", 0, 0, 0], ["Bi", "1a", 0.0547, 0.2858, 0.2572], ["Bi", "1a", 0.1538, 0.6873, 0.7573], ["Bi", "1a", 0.2127, 0.9711, 0.4995], ["Bi", "1a", 0.5076, 0.9957, 0.735], ["Bi", "1a", 0.5641, 0.3025, 0.4725], ["Bi", "1a", 0.6445, 0.6706, 0.9725], ["Bi", "1a", 0.7015, 0.9767, 0.2348], ["Se", "1a", 0.3519, 0.3005, 0.9511], ["Se", "1a", 0.4114, 0.6257, 0.2307], ["Se", "1a", 0.7993, 0.3457, 0.7308], ["Se", "1a", 0.8584, 0.6722, 0.4507], ["O", "1a", 0.0338, 0.3225, 0.6574], ["O", "1a", 0.0804, 0.6677, 0.5286], ["O", "1a", 0.1312, 0.3017, 0.0293], ["O", "1a", 0.178, 0.6491, 0.1562], ["O", "1a", 0.2267, 0.9078, 0.6715], ["O", "1a", 0.2951, 0.1791, 0.8478], ["O", "1a", 0.3074, 0.1627, 0.3751], ["O", "1a", 0.3079, 0.8096, 0.0436], ["O", "1a", 0.35, 0.4949, 0.9076], ["O", "1a", 0.3598, 0.51, 0.3308], ["O", "1a", 0.418, 0.1702, 0.2008], ["O", "1a", 0.4195, 0.8202, 0.8491], ["O", "1a", 0.4439, 0.8166, 0.2801], ["O", "1a", 0.4594, 0.1013, 0.5802], ["O", "1a", 0.5615, 0.4323, 0.666], ["O", "1a", 0.6027, 0.2213, 0.0044], ["O", "1a", 0.6091, 0.752, 0.5052], ["O", "1a", 0.6496, 0.5386, 0.1664], ["O", "1a", 0.7533, 0.8698, 0.0804], ["O", "1a", 0.7676, 0.1535, 0.7789], ["O", "1a", 0.7882, 0.1529, 0.3489], ["O", "1a", 0.7898, 0.8003, 0.7007], ["O", "1a", 0.8475, 0.4609, 0.8318], ["O", "1a", 0.8553, 0.4798, 0.4055], ["O", "1a", 0.9009, 0.8105, 0.8749], ["O", "1a", 0.9082, 0.1681, 0.5385], ["O", "1a", 0.9155, 0.795, 0.3481], ["O", "1a", 0.9811, 0.0658, 0.1714]], "relaxed_in": "r²SCAN", "starting_structure": "a calculated one from the Materials Project"}, "ground_state": {"method": "r²SCAN", "program": "dft", "energy_above_hull_meV_per_atom": 201}, "notes_on_the_results": {"notes": ["A second start reached a lower form with another magnetic state, so the kind of order isn't decided.", "By their coarse meshes of k-points, the list's energies can be several meV off.", "The crystal's structure is within 0.1 Å of space group P2_1.", "The crystal's relaxation began in space group P2_1/c with 40 atoms in the primitive cell, and didn't keep that symmetry.", "Started from a learned potential's guess instead, DFT relaxes the crystal into another form, with space group P2_1/c and 14.99 Å³ per atom, which is 108 meV per atom lower. That form has no moments.", "Another structure of this formula, one from the Materials Project in space group P2_1/c, lies 117 meV per atom below the crystal.", "The magnetic order is undecided, since a start with parallel spins from this structure ends lower. The values are for the lowest order that the search found. Spins are parallel out to 3.13 Å, and opposed in all of the O25–O8 pairs at 3.21 Å and in none of the O11–O8 pairs at 3.68 Å. That leaves out the O atoms with smaller moments.", "This is the lowest state, but for one that is told of below, found from 72 collinear starts. The list's distances and energies, per magnetic atom, are from rougher runs with fewer k-points, on one structure from earlier in the search, far from the final one. The order that ends lowest has half at 3.01 Å, half at 3.73 Å and 3/4 at 5.38 Å opposed. With the two compared states relaxed and with the full k-points, this state lies 81 meV per magnetic atom below parallel spins. The order that is lowest in the list ends 71 meV per magnetic atom above this one. The list leaves out further states, from −2.6 up. In the list, the state at 0 is a metal. The atoms that count as magnetic here are 21% of the O.", "This order ends lower than any in the list, after a relaxation that shifts atoms by up to 0.54 Å.", "A start with parallel spins that is relaxed from this order's structure ends 0.5 meV per magnetic atom below it, whether or not its spins stayed parallel, which leaves the order in doubt. So the larger difference holds a change of structure, and isn't only a coupling of the spins."]}}